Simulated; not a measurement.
{"formula": "Sr2IBrF2", "space_group": "P4mm", "property": "orbital make-up of the electronic states", "method": {"name": "r²SCAN+rVV10, with Löwdin's projections of the states", "program": "our DFT code", "known_error": "In our tests on 61 crystals, our DFT code and VASP agreed within 0.05 eV on a centre and 1 point on a share nine times in ten, but another choice of orbitals often changes a share by 10 to 60% of itself, and typically moves a centre by 0.1 eV, or by 0.3 for an early metal's d and 0.7 for a metal's p."}, "notes": ["Our DFT code projects the states on free atoms' orbitals, made orthogonal by Löwdin's method, and our own script averages over energy, so counts and shares are approximate.", "A shell's centre is the mean energy of the middle 80% of its filled states, over all its element's atoms, and its marks are the means around their 10% and 90% points. Its count includes its share of the bonds, so a formally empty shell has one too.", "What a shell has below the lowest energy that is counted, as in the 2s bands of N, O and F, is left out, so its count can be short.", "Energies are from the valence-band top, and states are counted down to −12 eV. A shell may have gaps between its marks, so its centre is a mean and needn't be a level. Weight in a distant band can pull a mark far out, and the centre too.", "The shares of the highest filled and the lowest empty state are means over any states that are degenerate with them. Those within 0.3 eV can differ, since a flatter band nearby can outweigh that state.", "The rest of the states lies in shells that aren't named, such as most elements' outer s, or in no orbital, as between the atoms. Most metals' empty p shells aren't projected on, so their neighbours' counts and shares take in part of that weight.", "The empty d shell of Sr is projected on for the shares, and not for the counts.", "The d shell of Sr is wide enough to take in part of the neighbours' states, so its weight in the filled states can be too high.", "These states are calculated without spin–orbit coupling, which would split Br 4p and I 5p.", "The remaining notes are on the crystal's structure and ground state.", "The gap of a halide in r²SCAN+rVV10 is typically 25 to 35% too narrow, by our tests.", "With spin–orbit coupling a gap in r²SCAN+rVV10 is usually too narrow, so it needn't be nearer the real one than the gap without."], "caution": "The crystal's structure or ground state is in some doubt; see the notes after the results.", "values": {"filled_shells": {"I 5p": {"electrons_per_atom": 5.7, "centre_eV": -0.87, "lower_mark_eV": -2.1, "upper_mark_eV": -0.1}, "Br 4p": {"electrons_per_atom": 5.7, "centre_eV": -1.44, "lower_mark_eV": -2.3, "upper_mark_eV": -0.5}, "F 2p": {"electrons_per_atom": 5.8, "centre_eV": -3.98, "lower_mark_eV": -4.4, "upper_mark_eV": -3.4}}, "shares_within_0.3_eV_of_the_valence_band_top_percent": {"I 5p": 78, "Br 4p": 14, "Sr 4d": 6, "F 2p": 2, "the rest": 1}, "shares_within_0.3_eV_of_the_conduction_band_bottom_percent": {"Sr 4d": 62, "F 2p": 1, "the rest": 36}, "shares_of_the_highest_filled_state_percent": {"I 5p": 84, "Br 4p": 10, "Sr 4d": 4, "F 2p": 1, "the rest": 1}, "shares_of_the_lowest_empty_state_percent": {"Sr 4d": 77, "the rest": 23}}, "structure": {"cell": {"a": 4.22, "c": 8.033}, "sites": [["Sr", "1a", 0, 0, 0], ["Sr", "1b", 0.5, 0.5, 0.3332], ["I", "1a", 0, 0, 0.5372], ["Br", "1b", 0.5, 0.5, 0.8559], ["F", "2c", 0.5, 0, 0.1737]], "relaxed_in": "r²SCAN+rVV10", "starting_structure": "a calculated one, made by putting other elements into a structure from the Materials Project or the Crystallography Open Database and relaxing it with the learned potential PET-OMat"}, "ground_state": {"method": "r²SCAN+rVV10", "program": "our DFT code", "energy_above_hull_meV_per_atom": 7, "magnetic_order": "none"}, "notes_on_the_results": {"notes": ["The remaining notes are on the crystal's structure and ground state.", "The crystal's strongest bonds, judged by their lengths, formed layers before its relaxation, and now form a three-dimensional network."]}, "run_times": {"this_property": ["Our DFT code, r²SCAN+rVV10 single point with density of states, 2 runs (6 atoms, 108 k-points, 1,183-point k-mesh for the density of states): 9 to 19 s each on 16 vCPUs (Intel Xeon).", "Of these, the runs added for the analysis of the shells (methods run: r²SCAN+rVV10) used 2.4 vCPU-minutes.", "Of these, the runs added for the analysis of the band edges (methods run: r²SCAN+rVV10) used 5.1 vCPU-minutes.", "A calculation may also rest on runs that weren't added for it."]}}